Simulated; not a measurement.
{"formula": "Ca3MgZn", "space_group": "Cmcm", "property": "Bader charges", "method": {"name": "r²SCAN, with Bader's analysis of the density", "program": "our DFT code", "known_error": "In our tests on over 100 crystals, our DFT code's and VASP's mean charges of an element differed by 0.01 e in the median, and by about 0.3 e at most, in perchlorates, where our DFT code's match a calculation with all the electrons."}, "notes": ["Sites are numbered by element in the order of the structure's list, and are given only where an element's atoms differ by 0.05 e or more.", "A Bader charge is not an oxidation state: in a salt it's usually smaller, and in an alloy it also counts how the atoms share the space.", "Our own script averages the atoms' charges, and gives any maximum of the density on a bond between two like atoms of a non-metal or metalloid to those atoms.", "Electrons between the atoms, as in an electride, count as an atom's unless the density has a maximum there."], "values": {"mean_charges_e": {"Ca": 1.15, "Mg": -1.43, "Zn": -2.01}, "charges_of_unlike_sites_e": {"Ca1": 1.12, "Ca2": 1.24, "Ca3": 1.08}, "mean_basin_volumes_Å3": {"Ca": 19.6, "Mg": 46.5, "Zn": 47.9}}, "structure": {"cell": {"a": 5.397, "b": 21.077, "c": 5.392}, "sites": [["Ca", "4c", 0, 0.0691, 0.25], ["Ca", "4c", 0, 0.2497, 0.25], ["Ca", "4c", 0, 0.4295, 0.25], ["Mg", "4c", 0, 0.8408, 0.25], ["Zn", "4c", 0, 0.66, 0.25]], "relaxed_in": "r²SCAN", "starting_structure": "a calculated one from the Alexandria database"}, "ground_state": {"method": "r²SCAN", "program": "our DFT code", "energy_above_hull_meV_per_atom": 51, "magnetic_order": "none"}, "run_times": {"this_property": ["Our DFT code, r²SCAN single point with Bader charges (10 atoms, 270 k-points): 28 s on 4 vCPUs (AMD EPYC)."]}}